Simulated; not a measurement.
{"formula": "Y2Sc2Ge2C", "space_group": "I4/mmm", "property": "band gap", "method": {"name": "HSE06, without phonons or spin–orbit coupling", "program": "dft", "known_error": "In our tests HSE06 closed several narrow gaps, of up to 0.3 eV, and an optical one of 0.75 eV. A zero can also be false where the real crystal has a lower symmetry."}, "structure": {"cell": {"a": 4.393, "c": 15.058}, "sites": [["Y", "4e", 0, 0, 0.1654], ["Sc", "4c", 0, 0.5, 0], ["Ge", "4e", 0, 0, 0.3666], ["C", "2a", 0, 0, 0]], "relaxed_in": "r²SCAN", "starting_structure": "a calculated one from the Alexandria database"}, "values": {"band_gap_eV": 0.0}, "ground_state": {"method": "r²SCAN", "program": "dft", "energy_above_hull_meV_per_atom": 0, "band_gap_eV": 0.0, "magnetic_order": "none"}, "notes_on_the_results": {"notes": ["The valence and conduction bands overlap, by at least 0.24 eV."]}, "run_times": {"this_property": ["HSE06 single point with band energies (7 atoms, 147 k-points, bands at 9 k-points): 19 s on 16 vCPUs (AMD EPYC)."]}}